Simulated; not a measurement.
{"molecule": "Rh(dmae)", "what": "How (2-dimethylaminoethoxo)rhodium ionises, takes up an electron and breaks into ions, in the gas", "formula": "C4H10NORh", "ligands": {"dmae": "2-dimethylaminoethoxo"}, "about": "Each species is calculated as one molecule in vacuum, in its lowest form found. Molecules are chosen to fill series, and some have never been made.", "series": ["The ions of M(dmae), in the gas", "The ions of RhX, in the gas", "Ions by the loss of dmae from M(dmae), in the gas", "Ions by the loss of X from RhX, in the gas"], "method": {"program": "PySCF 2.15.1, with density fitting. Our own code converges most of its orbitals, by direct minimisation, moves the atoms, and does some of its sums in a faster order.", "structures": "Relaxed in ωB97X-D3(BJ) and def2-TZVP (def2-SVP on C and H past 12 atoms), with core potentials beyond Kr, and with diffuse s and p functions for an anion. Differences of its forces gave the harmonic vibrations. Hirshfeld's charges and spins rest on spherical, spin-restricted Hartree–Fock atoms in their ground configurations, with fractional fillings.", "search": "A neutral's shapes, conformers and spins were searched with the learned potential OrbMol-v2, and then with DFT. Each ion was relaxed in its likely spins, first in def2-SVP, from the neutral's structure, from forms that the potential proposed and, with up to 8 atoms, from stretched and bent ones. It's the lowest form that any start reached, even if its bonds changed. Other isomers weren't searched for, and may lie lower. dmae⁺ was also given a start with a hydrogen moved on to its N. For dmae⁺, a low form with other bonds that the search had passed over was then tried in ωB97M-V. Whatever its spin, such a further form is given only if, with the shared terms, it's over 0.05 eV below the first in ωB97M-V, and below it in another functional too.", "energies": "Differences of single points on those structures, with all electrons and scalar relativity (X2C), in x2c-TZVPPall with diffuse s, p and d functions (on H, x2c-TZVPall with a diffuse s). Each electronic state is the lowest found in ωB97X-D3(BJ), and the other methods start from it. Open shells are unrestricted, and so is a singlet where that was found to lower it. The main method is ωB97M-V, whose VV10 term is added after convergence, and B2GP-PLYP is a double hybrid. Each species has the spin that is lowest in ωB97M-V, unless all three other functionals put another lower. PBE0, and r²SCAN more so, tend to spread a hole or an extra electron too widely, which makes such ions too stable. An anion counts only if it holds its electron, in ωB97M-V and at its own structure, since the energy of one that doesn't depends on the basis.", "CCSD(T)": "On BHandHLYP's determinant of the same state, in x2c-QZVPPall with diffuse s to f functions (on H, x2c-TZVPPall with diffuse s and p). The empty orbitals are cut to the natural ones with fillings over about 10⁻⁴, and MP2 adds the rest. The valence is correlated, with the outer core of groups 1 to 12 and the filled d shell of groups 13 and 14. It isn't extrapolated to a complete basis.", "shared_terms": "Every method's value includes the same spin–orbit shift, from two-component X2C with Boettger's screening, in a split-valence basis, with 30% exact and 70% non-collinear Slater exchange, whose spin part is scaled where a transition metal's spin would otherwise change. In tests that scaling itself lowered a state by up to 0.14 eV (2% of an ionisation energy), and which states had it isn't recorded. The shift can also miss much of a degenerate level's lowering, which matters most in small radicals of heavy metals. Adiabatic values and thresholds are for 0 K, with the same unscaled zero-point energies. Vertical ones have none. An affinity is positive where the anion lies below the neutral.", "neutrals_whose_search_was_refined_in_PBE0-D3(BJ)_in_dft": ["dmae"]}, "checks_against_measurements": ["On 24 measured vertical ionisation energies of transition metals' compounds (d⁰ and d¹⁰ halides and oxides, metallocenes and two carbonyls), ωB97M-V is off by a mean of 0.22 eV (2.3%), which passes the limit of 5% that was set beforehand, as do its trends. It had no case like this one, so this counts as unchecked.", "On 23 measured adiabatic ionisation energies of transition metals' compounds (small oxides, carbonyls, Cp compounds and three monofluorides), ωB97M-V is off by a mean of 0.22 eV (2.9%), which passes the limit of 5% that was set beforehand, as do its trends. It had no case like this one, so this counts as unchecked.", "On 36 measured adiabatic electron affinities of transition metals' compounds (mostly oxides and carbonyls, with only two halides), ωB97M-V is off by a mean of 0.20 eV (9.8%), which passes the limit of 12% that was set beforehand, as do its trends. It had no case like this one, so this counts as unchecked.", "On 14 measured vertical detachment energies (two thirds of them of metal halides' closed-shell anions), ωB97M-V is off by a mean of 0.13 eV (2.7%), but that is too few to judge. It gave no value for 1 more. Its mean signed error is -2.0%, and its largest is 0.22 eV. Its differences between related molecules are 17% off, and 5 of the 5 that are clearly not zero have the right sign. The other methods' mean errors are PBE0-D3(BJ) 11.1% on 14, r²SCAN-D4 15.0% on 14, B2GP-PLYP-D3(BJ) 5.4% on 14, CCSD(T) 1.2% on 14.", "On 16 measured thresholds of dissociative ionisation (of halomethanes, three hydrides and three carbonyls), ωB97M-V is off by a mean of 0.25 eV (2.1%), which passes the limit of 3% that was set beforehand, as do its trends. It had no case like this one, so this counts as unchecked.", "Vertical affinities and the other thresholds have no check of their own."], "check_of_the_search": "120 of these molecules, of up to 25 atoms, were drawn at random and calculated again from other starts, with twice the search. Of 63 main-group ones, 59 kept their ionisation energies and adiabatic affinity within 0.05 eV (about 0.5% of an ionisation energy), and in 1 a value changed by over 0.2 eV or only one search found the ion. Of 57 with a transition metal, 54 kept their ionisation energies and adiabatic affinity within 0.05 eV (about 0.5% of an ionisation energy), and in none a value changed by over 0.2 eV or only one search found the ion.", "check_in_a_second_code": "Psi4 1.11 repeated ωB97M-V's single points for 56 small molecules drawn at random, from its own first guess and with no search for the electronic state. Of 99 adiabatic ionisation energies and affinities, 88 agree within 0.02 eV (about 0.2% of an ionisation energy, or 1% of an affinity), and 9 differ by over 0.1 eV. In 8 of those Psi4's total energies are the higher, as they would be if it stopped in a higher state. The median difference is 0.3 meV. ", "doubts": ["One determinant may give only part of the spin–orbit lowering of the free Rh, so thresholds that produce it may be too high.", "One determinant may give only part of the spin–orbit lowering of the free Rh⁺, so thresholds that produce it may be too high.", "One determinant may give only part of the spin–orbit lowering of the free Rh⁻, so thresholds that produce it may be too high.", "Some of these results are doubtful; see the notes after them."], "ionisation": {"vertical_ionisation_energy": {"eV": {"ωB97M-V": 6.47, "PBE0-D3(BJ)": 6.32, "r²SCAN-D4": 6.17, "B2GP-PLYP-D3(BJ)": 6.49, "CCSD(T)": 6.43}, "agreement": "They agree on its sign, and span 0.32 eV (5% of ωB97M-V's).", "of_which_eV": {"spin–orbit": -0.02}}, "adiabatic_ionisation_energy": {"eV": {"ωB97M-V": 6.29, "PBE0-D3(BJ)": 6.14, "r²SCAN-D4": 6.01, "B2GP-PLYP-D3(BJ)": 6.17, "CCSD(T)": 6.18}, "agreement": "They agree on its sign, and span 0.28 eV (4% of ωB97M-V's).", "of_which_eV": {"zero-point": 0.04, "spin–orbit": 0.01}}, "the_ion's_relaxation_from_the_neutral's_structure_in_ωB97M-V_eV": -0.26, "the_orbital_that_is_emptied_in_ωB97M-V": {"percent_on": {"Rh 4d": 81, "O 2p": 5, "N 2p": 5, "Rh 5s": 4}, "rms_radius_Å": 1.3, "note": "One of the two states is a broken-symmetry singlet, which can make this orbital too local.", "without_that_electron_it_is_a": "doublet"}}, "attachment": {"adiabatic_electron_affinity": {"eV": {"ωB97M-V": 0.33, "PBE0-D3(BJ)": 0.5, "r²SCAN-D4": 0.61, "B2GP-PLYP-D3(BJ)": 0.46, "CCSD(T)": 0.49}, "agreement": "They agree on its sign, and span 0.28 eV (85% of ωB97M-V's).", "of_which_eV": {"zero-point": 0.06, "spin–orbit": -0.02}}, "anion's_vertical_detachment_energy": {"eV": {"ωB97M-V": 0.45, "PBE0-D3(BJ)": 0.6, "r²SCAN-D4": 0.72, "B2GP-PLYP-D3(BJ)": 0.59, "CCSD(T)": 0.69}, "agreement": "They agree on its sign, and span 0.27 eV (60% of ωB97M-V's).", "of_which_eV": {"spin–orbit": -0.01}}, "the_extra_electron's_orbital_in_the_relaxed_anion_in_ωB97M-V": {"percent_on": {"Rh 5s": 72, "beyond the free atoms' filled and partly filled shells": 20}, "rms_radius_Å": 2.6, "without_that_electron_it_is_a": "triplet"}, "notes": ["At the neutral's structure, Rh(dmae)⁻ isn't bound in these calculations, so no vertical affinity is given.", "With its dipole of 4.5 D in ωB97M-V, the neutral may hold an electron very weakly at its own structure, farther out than these bases reach."]}, "breaking": {"a_threshold_is": "The least energy that an electron has to bring, for two parts at rest in their lowest forms. An ion can appear later than that, since no barrier or rate of breaking is calculated, and attachment happens only at the molecule's resonances, which aren't calculated either. A negative threshold means that the step gives out energy. To break a bond into neutrals or an ion pair, an electron usually has to excite the molecule first, which can take several eV more than the energy given. Only the breaks that are listed were calculated, and another, such as one within a ligand or the loss of H2 or HX, may need less.", "breaks": [{"parts": [{"species": "Rh", "name": "rhodium atom", "spins": {"Rh": "quartet", "Rh⁺": "triplet", "Rh⁻": "triplet"}, "in_ωB97M-V_eV": {"adiabatic ionisation energy": 7.11, "adiabatic electron affinity": 1.0}}, {"species": "dmae", "name": "2-dimethylaminoethoxyl radical", "spins": {"dmae": "doublet", "dmae⁺": "singlet", "dmae⁻": "singlet"}, "in_ωB97M-V_eV": {"adiabatic ionisation energy, to dmae⁺ (rearranged)": 4.69, "adiabatic electron affinity": 1.74}, "notes": ["dmae⁺ has 1 stretched or broken C–H bond (2.31 Å) and 1 new N–H contact at a bonding distance (1.03 Å).", "In the search's def2-SVP, the lowest form with the neutral's bonds is a triplet 3.1 eV higher, which may not be a minimum."]}], "thresholds": [{"bond dissociation energy at 0 K": "Rh(dmae) → Rh + dmae", "eV": {"ωB97M-V": 3.41, "PBE0-D3(BJ)": 2.99, "r²SCAN-D4": 3.06, "B2GP-PLYP-D3(BJ)": 3.35, "CCSD(T)": 3.48}, "agreement": "They agree on its sign, and span 0.49 eV (14% of ωB97M-V's).", "of_which_eV": {"zero-point": -0.12, "spin–orbit": -0.02}}, {"dissociative ionisation": "e⁻ + Rh(dmae) → Rh⁺ + dmae + 2 e⁻", "eV": {"ωB97M-V": 10.52, "PBE0-D3(BJ)": 10.51, "r²SCAN-D4": 10.77, "B2GP-PLYP-D3(BJ)": 10.75, "CCSD(T)": 10.92}, "agreement": "They agree on its sign, and span 0.41 eV (4% of ωB97M-V's).", "of_which_eV": {"zero-point": -0.12, "spin–orbit": -0.02}, "dissociation_energy_of_Rh(dmae)⁺_into_these_in_ωB97M-V_eV": 4.22}, {"dissociative ionisation": "e⁻ + Rh(dmae) → Rh + dmae⁺ (rearranged) + 2 e⁻", "eV": {"ωB97M-V": 8.09, "PBE0-D3(BJ)": 7.88, "r²SCAN-D4": 8.13, "B2GP-PLYP-D3(BJ)": 7.91, "CCSD(T)": 8.08}, "agreement": "They agree on its sign, and span 0.25 eV (3% of ωB97M-V's).", "of_which_eV": {"zero-point": 0.02, "spin–orbit": -0.02}, "dissociation_energy_of_Rh(dmae)⁺_into_these_in_ωB97M-V_eV": 1.8}, {"dissociative attachment": "e⁻ + Rh(dmae) → Rh⁻ + dmae", "eV": {"ωB97M-V": 2.4, "PBE0-D3(BJ)": 2.08, "r²SCAN-D4": 2.06, "B2GP-PLYP-D3(BJ)": 2.38, "CCSD(T)": 2.35}, "agreement": "They agree on its sign, and span 0.34 eV (14% of ωB97M-V's).", "of_which_eV": {"zero-point": -0.12, "spin–orbit": -0.02}, "dissociation_energy_of_Rh(dmae)⁻_into_these_in_ωB97M-V_eV": 2.73}, {"dissociative attachment": "e⁻ + Rh(dmae) → Rh + dmae⁻", "eV": {"ωB97M-V": 1.67, "PBE0-D3(BJ)": 1.42, "r²SCAN-D4": 1.56, "B2GP-PLYP-D3(BJ)": 1.53, "CCSD(T)": 1.64}, "agreement": "They agree on its sign, and span 0.25 eV (15% of ωB97M-V's).", "of_which_eV": {"zero-point": -0.17, "spin–orbit": -0.02}, "dissociation_energy_of_Rh(dmae)⁻_into_these_in_ωB97M-V_eV": 2.0}, {"ion pair": "e⁻ + Rh(dmae) → Rh⁻ + dmae⁺ (rearranged) + e⁻", "eV": {"ωB97M-V": 7.09, "PBE0-D3(BJ)": 6.97, "r²SCAN-D4": 7.12, "B2GP-PLYP-D3(BJ)": 6.94, "CCSD(T)": 6.95}, "agreement": "They agree on its sign, and span 0.18 eV (3% of ωB97M-V's).", "of_which_eV": {"zero-point": 0.02, "spin–orbit": -0.02}}]}], "notes": ["In ωB97M-V the lowest dissociative ionisation here is e⁻ + Rh(dmae) → Rh + dmae⁺ (rearranged) + 2 e⁻, at 8.09 eV. It's the lowest in the other methods too.", "Of the thresholds given, the lowest whose ion keeps its own bonds is e⁻ + Rh(dmae) → Rh⁺ + dmae + 2 e⁻, at 10.52 eV.", "In ωB97M-V the lowest dissociative attachment here is e⁻ + Rh(dmae) → Rh + dmae⁻, at 1.67 eV. It's the lowest in the other methods too."]}, "structures": [{"species": "Rh(dmae)", "spin": "singlet", "⟨S²⟩_in_ωB97M-V": 0.29, "spins_relaxed": ["singlet", "triplet", "quintet"], "electronic_energies_of_other_low_spins_over_this_one_eV": {"triplet": {"ωB97M-V": 0.04, "PBE0-D3(BJ)": 0.0, "r²SCAN-D4": 0.0, "B2GP-PLYP-D3(BJ)": 0.0}}, "starts_relaxed": {"by the learned potential": 58, "by DFT": 3}, "in_ωB97X-D3(BJ)": {"parts": [{"part": "Rh", "count": 1, "Hirshfeld_charge_e": 0.15, "Hirshfeld_spin": -0.01}, {"part": "dmae", "count": 1, "distances_Å": {"Rh–O": 1.953, "Rh–N": 2.125}, "Hirshfeld_charge_e": -0.15, "Hirshfeld_spin": 0.01}], "angles_degrees": {"N–Rh–O": [86]}, "zero_point_energy_eV": 3.963, "atoms_Å": "Rh 0.000 0.000 0.000; O 0.431 -1.173 -1.502; C 1.344 -0.571 -2.364; C 2.334 0.282 -1.574; N 1.596 1.225 -0.683; C 2.484 1.725 0.376; C 1.071 2.365 -1.456; H 0.841 0.057 -3.134; H 1.918 -1.339 -2.920; H 2.919 -0.380 -0.920; H 3.031 0.847 -2.224; H 1.919 2.395 1.040; H 3.337 2.286 -0.054; H 2.864 0.880 0.964; H 0.406 2.001 -2.249; H 0.495 3.023 -0.791; H 1.899 2.943 -1.909"}}, {"species": "Rh(dmae)⁺", "spin": "doublet", "⟨S²⟩_in_ωB97M-V": 0.76, "spins_relaxed": ["doublet", "quartet"], "starts_relaxed": {"by the learned potential": 32, "by DFT": 4}, "in_ωB97X-D3(BJ)": {"parts": [{"part": "Rh", "count": 1, "Hirshfeld_charge_e": 0.6, "Hirshfeld_spin": 0.79}, {"part": "dmae", "count": 1, "distances_Å": {"Rh–O": 1.823, "Rh–N": 2.04}, "Hirshfeld_charge_e": 0.41, "Hirshfeld_spin": 0.21}], "angles_degrees": {"N–Rh–O": [87]}, "zero_point_energy_eV": 4.006, "atoms_Å": "Rh 0.000 0.000 0.000; O 0.308 -1.065 -1.447; C 1.300 -0.599 -2.368; C 2.294 0.244 -1.593; N 1.523 1.169 -0.687; C 2.392 1.665 0.407; C 0.976 2.323 -1.449; H 0.801 -0.036 -3.174; H 1.788 -1.477 -2.818; H 2.901 -0.405 -0.945; H 2.968 0.831 -2.239; H 1.809 2.325 1.065; H 3.234 2.239 -0.014; H 2.785 0.816 0.982; H 0.347 1.968 -2.274; H 0.371 2.949 -0.779; H 1.805 2.927 -1.852"}}, {"species": "Rh(dmae)⁻", "spin": "quartet", "⟨S²⟩_in_ωB97M-V": 3.76, "spins_relaxed": ["doublet", "quartet"], "electronic_energies_of_other_low_spins_over_this_one_eV": {"doublet": {"ωB97M-V": 0.07, "PBE0-D3(BJ)": 0.15, "r²SCAN-D4": 0.15, "B2GP-PLYP-D3(BJ)": 0.23, "note": "This is a mixture of spins (⟨S²⟩ is 1.50 in ωB97M-V), so the pure doublet's gap may differ much."}}, "starts_relaxed": {"by the learned potential": 28, "by DFT": 4}, "in_ωB97X-D3(BJ)": {"parts": [{"part": "Rh", "count": 1, "Hirshfeld_charge_e": -0.42, "Hirshfeld_spin": 2.71}, {"part": "dmae", "count": 1, "distances_Å": {"Rh–O": 2.098, "Rh–N": 2.36}, "Hirshfeld_charge_e": -0.57, "Hirshfeld_spin": 0.29}], "angles_degrees": {"N–Rh–O": [80]}, "zero_point_energy_eV": 3.904, "atoms_Å": "Rh 0.000 0.000 0.000; O 1.609 -0.848 -1.045; C 1.738 -0.427 -2.345; C 1.138 0.967 -2.582; N -0.242 1.065 -2.092; C -0.687 2.447 -2.020; C -1.166 0.266 -2.886; H 2.809 -0.354 -2.663; H 1.275 -1.139 -3.075; H 1.192 1.251 -3.660; H 1.731 1.694 -2.005; H -1.697 2.486 -1.586; H -0.015 3.014 -1.360; H -0.704 2.931 -3.024; H -1.210 0.616 -3.942; H -0.857 -0.787 -2.869; H -2.171 0.329 -2.443"}}], "notes_on_the_results": {"doubts": ["ωB97M-V is 0.40 eV from CCSD(T) for e⁻ + Rh(dmae) → Rh⁺ + dmae + 2 e⁻, so the main value is unsure.", "The triplet of Rh(dmae) lies too close to its singlet to be sure of its spin.", "In ωB97M-V, Rh(dmae) is a mixture of spins (⟨S²⟩ is 0.29, against 0.00 for a pure singlet), and no energy is corrected for that.", "The doublet of Rh(dmae)⁻ lies too close to its quartet to be sure of its spin.", "The doublet of Rh lies too close to its quartet to be sure of its spin.", "In the reference determinant of B2GP-PLYP-D3(BJ), Rh(dmae)⁺ at the neutral's structure is a mixture of spins (⟨S²⟩ is 0.96, against 0.75 for a pure doublet), which makes B2GP-PLYP-D3(BJ) less sure."]}, "run_times": ["search over shapes, conformers and spins, with the learned potential OrbMol-v2 (17 atoms): 44 s on 4 vCPUs (AMD EPYC).", "ωB97X-D3(BJ) relaxations of a neutral species, with its vibrations, and its single points in four functionals and with spin–orbit coupling, and its ions at that structure, its Hartree–Fock orbitals and its dipole in small fields, in PySCF, 2 runs (16 to 17 atoms): 694 to 2,050 s each on 8 vCPUs (AMD EPYC).", "CCSD(T) in a quadruple-zeta basis, in PySCF, 5 runs (17 atoms): 7,962 to 14,144 s each on 32 vCPUs (AMD EPYC, Intel Xeon).", "search over the ions' shapes, conformers and spins, with the learned potential OrbMol-v2, 2 runs (16 to 17 atoms): 53 to 144 s each on 4 vCPUs (AMD EPYC).", "ωB97X-D3(BJ) relaxations of a cation, with its vibrations, and its single points in four functionals and with spin–orbit coupling, in PySCF, 2 runs (16 to 17 atoms): 469 to 907 s each on 8 vCPUs (AMD EPYC, Intel Xeon).", "ωB97X-D3(BJ) relaxations of an anion, with its vibrations, and its single points in four functionals and with spin–orbit coupling, in PySCF, 2 runs (16 to 17 atoms): 386 to 2,490 s each on 8 vCPUs (AMD EPYC).", "ωB97X-D3(BJ) relaxations of a neutral species, with its vibrations, and its single points in four functionals and with spin–orbit coupling, and its ions at that structure, its Hartree–Fock orbitals and its dipole in small fields, in PySCF (1 atoms): 111 s on 4 vCPUs (AMD EPYC).", "CCSD(T) in a quadruple-zeta basis, in PySCF, 3 runs (1 atoms): 29 to 63 s each on 4 vCPUs (AMD EPYC).", "ωB97X-D3(BJ) relaxations of a cation, with its vibrations, and its single points in four functionals and with spin–orbit coupling, in PySCF (1 atoms): 38 s on 4 vCPUs (AMD EPYC).", "ωB97X-D3(BJ) relaxations of an anion, with its vibrations, and its single points in four functionals and with spin–orbit coupling, in PySCF (1 atoms): 69 s on 4 vCPUs (AMD EPYC).", "CCSD(T) in a quadruple-zeta basis, in PySCF, 6 runs (16 atoms): 295 to 1,180 s each on 16 vCPUs (AMD EPYC, Intel Xeon).", "ωB97X-D3(BJ) relaxations of a cation, with a single point in ωB97M-V, in PySCF (16 atoms): 28 s on 4 vCPUs (AMD EPYC).", "a repeat of two charges' ωB97M-V single points, for the orbital between them, in PySCF (17 atoms): 502 s on 8 vCPUs (AMD EPYC)."]}